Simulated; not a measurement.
{"step": "Si2Cl6* → 2 SiCl3*", "face": "ScSi(010)", "about": "Part of a network of reactions for the thermal atomic layer deposition of ScSi on itself. The slab was cut from the crystal at rev-vdW-DF2's lattice (a = 3.975, b = 9.870, c = 3.658 Å), and is 7.6 Å thick, with its lowest 50% of atoms held and Sc and Si outermost. In rev-vdW-DF2 it had the lowest surface energy of 26 endings of 9 low-index faces that aren't polar, each in its smallest cell, at chemical potentials midway between those of the film's equilibria with its two neighbouring solids. In rev-vdW-DF2's tests of this slab with Cl, CO and an adatom, a finer k-mesh than the energies' moved an energy of adsorption by up to 0.01 eV (0.6%), a wider cell (where the site was the same) by 0.007 eV (0.3%), and more held layers by 0.02 eV (1.1%), where the percentages are of those energies' mean size. Its low work function can bring the program's warning of density in the vacuum, but 7.5 Å more vacuum moved the energies of HN(CH₃)₂, CH₃ and Br by at most 0.001 eV (0.1% of their binding).", "method": "Plane-wave PAW DFT in our DFT code. rev-vdW-DF2 made the structures and vibrations, from starts that learned potentials proposed, and r²SCAN+rVV10, optB88-vdW and RPBE are single points on those structures. optB88-vdW is close kin to rev-vdW-DF2, so their agreement shows little, and RPBE has no dispersion, so it binds large fragments too weakly. A star marks what is adsorbed. Each fragment is alone in its cell on a clean face, where a film that grows is crowded and rough. Energies are electronic, with no zero-point energy unless they say so. The slab is Sc32Si32, with its lowest 32 atoms held, in a cell of 1.16 nm² by 27.5 Å, with a dipole correction. Its k-mesh is 2×2 shifted for structures and 3×3 for energies, which are extrapolated from a Gaussian smearing of 0.2 eV. Each energy had a search for lower electronic states. rev-vdW-DF2's also tested for a magnet, and the other methods have spin only where it found one. Reactants and products are each at their lowest found, and apart, from runs that aren't among those timed here. For a metal complex that any cycle doses, a whole silane, H2, O2, O3 and N2O, that is only among the forms in which it lands from the gas.", "search": "The learned potential PET-MAD began 36 scans and 80 guesses with the bonds half made, and refined the lowest. Another learned potential climbed from 32 copies of the lowest tops.", "known_errors": ["Against 9 binding energies of H, O and small molecules on Ru, Rh and Ir, derived from measurements, the mean absolute error was 0.33 eV (29% of the mean size) in rev-vdW-DF2, 0.49 (43%) in r²SCAN+rVV10, 0.33 (29%) in optB88-vdW and 0.29 (25%) in RPBE. In rev-vdW-DF2, all of them were too strong. RPBE's error is mostly that of NH₃ and two alkanes, which it binds too weakly or not at all. In rev-vdW-DF2, 7 differences between them of over 0.2 eV (0.61 on average) were 25% off, and 100% had the right sign. So rev-vdW-DF2 missed our pass mark (0.2 eV and 25%, with differences under 50% off and 85% right in sign). Trends between faces are barely tested. No measured case had a halogen, a precursor or a large ligand, or was on Mo or a compound.", "A random 162 steps were searched again on PET-MAD alone, about three times as hard and from another seed. In rev-vdW-DF2 its top was over 0.1 eV lower (about 14% of a typical barrier) in 24, and that much higher in 11. Only 10 of the lower ones were converged saddles that lead to the products, and those were at most 0.5 eV lower.", "As a test of the program alone, VASP made r²SCAN+rVV10 single points on the same structures for 1099 steps of smaller fragments without spin. Its barriers differed from our DFT code's by a mean 0.004 eV (0.6% of their mean size), and by at most 0.03."], "outcome": "Its barrier is unknown, which doesn't show that the step is slow. DFT converged no saddle on the lowest proposed path, and gave no sound estimate of its top.", "reaction_energy_eV": {"rev-vdW-DF2": -0.89, "r²SCAN+rVV10": -0.78, "optB88-vdW": -0.86, "RPBE": -0.93, "range": "0.15 eV, 17% of their mean size (0.11 eV without RPBE)", "signs": "agree"}, "run_times": ["a search for a fragment's poses with the learned potential PET-MAD (72 atoms): 741 s on 16 vCPUs (AMD EPYC).", "a search for a step's saddles with the learned potential PET-MAD (72 atoms): 3,215 s on 16 vCPUs (Intel Xeon).", "rev-vdW-DF2 search for a saddle and its ends in our DFT code, with the learned potential PET-MAD choosing the steps (72 atoms): 2,045 s on 16 vCPUs (Intel Xeon).", "rev-vdW-DF2 relaxation of a slab in our DFT code (64 atoms): 66 s on 16 vCPUs (Intel Xeon).", "rev-vdW-DF2 single point on a slab in our DFT code, with a search for lower electronic states, 2 runs (64 atoms): 44 to 457 s each on 16 vCPUs (Intel Xeon).", "r²SCAN+rVV10 single point on a slab in our DFT code, with a search for lower electronic states (64 atoms): 309 s on 16 vCPUs (Intel Xeon).", "optB88-vdW single point on a slab in our DFT code, with a search for lower electronic states (64 atoms): 57 s on 16 vCPUs (Intel Xeon).", "RPBE single point on a slab in our DFT code, with a search for lower electronic states (64 atoms): 38 s on 16 vCPUs (AMD EPYC).", "searches for saddles and their ends with a learned potential, and not DFT (72 atoms): 17 s on one shared H100.", "rev-vdW-DF2 relaxation of a held top in our DFT code, with the learned potential PET-MAD choosing the steps (72 atoms): 94 s on 16 vCPUs (AMD EPYC)."]}